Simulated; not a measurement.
{"material": "amorphous SiO₂/largely crystalline HfO₂ with an oxide layer of 75% Ra and 25% Y", "family": "dipole layers between amorphous silica and largely crystalline hafnia", "design": {"dopant": "Ra", "codopant": "Y", "share": 25}, "added_cations_1e14_per_cm2": {"Ra": 5.44, "Y": 1.81}, "method": "Learned potentials made this structure. NEP89 quenched the two films, and PET-MAD relaxed them, and then, with every mass set to 25 u, melted the middle of the stack at 5000 K, held it at 3200 K for 4.5 ps, cooled it to 1400 K in 9 ps and then to 100 K, and relaxed it. r²SCAN at 500 eV (PAW, Γ point, dipole correction) then relaxed it for up to 12 steps, towards 0.12 eV/Å. Atoms tagged 0 stayed where the potentials put them, and those tagged 2 moved as one body. The undoped stacks' and crystalline oxides' values were calculated beforehand in the DFT code, with the same PAW files. A threshold shift is the vacuum step of a blank, which is the same stack with a layer of HfO₂, less this stack's.", "check_against_measurements": "This method missed its check: for six elements, differences between mean shifts were 0.32 V off, where 0.25 was allowed and predicting no change gives 0.44. That supports a large change's direction, and not its size. The other quantities are unchecked. No measured shift was compared for Ra. Measured with Y alone, in other stacks: −0.14 V for 0.1 nm of its oxide, and −0.22 V for 0.7 nm (Zheng et al., IEEE Transactions on Electron Devices, 2022).", "limits": "There is no silicon channel, gate metal or fixed charge, and the layer was put at the interface by hand. The potentials have no explicit long-range electrostatics. PET-MAD's energies favour large dipoles more than r²SCAN's do, so it probably exaggerates differences between layers. The slab's free faces can set its gap. The melt's height is fixed by an assumed volume for each oxide, which the added thickness mostly repeats.", "note": "This is one small glass. Its step scatters from glass to glass by 0.6 to 1.2 V, depending on the layer, so only the mean of many is a prediction. A state's shares are as the DFT code divides it among the atoms, and another division would give other shares.", "zero_of_the_shifts": "The blank only adds HfO₂ to HfO₂, which should shift nothing, yet its vacuum step lies 0.26 ± 0.05 V from that of the stack with no layer, for an unknown cause. So the zero of these shifts is unsure by about that much, and those from the blank were mostly more negative than the measured ones.", "threshold_shift_of_all_cells_V": {"mean": -0.952, "standard_error": 0.089, "cells": 128, "mean_from_the_stack_with_no_layer": -0.687}, "r2SCAN": {"vacuum_step_hafnia_less_silica_eV": -0.79, "slab_gap_eV": 4.022, "highest_filled_state_shares": {"O": 0.89, "Si": 0.0, "Hf": 0.01, "Ra": 0.07, "Y": 0.02}, "lowest_empty_state_shares": {"O": 0.56, "Si": 0.01, "Hf": 0.32, "Ra": 0.08, "Y": 0.02}, "threshold_shift_V": -0.912, "largest_force_left_eV_per_angstrom": 0.209, "dopants": {"Ra": {"effective_coordination_number": 5.82, "oxygen_bond_angstrom": 2.807, "share_of_its_oxygens_on_Si": 0.3, "share_of_its_oxygens_on_Hf": 0.7}, "Y": {"effective_coordination_number": 4.46, "oxygen_bond_angstrom": 2.241, "share_of_its_oxygens_on_Si": 0.36, "share_of_its_oxygens_on_Hf": 0.64}}, "Si_O_Si_bridges": 44, "oxygens_on_one_Si": 8, "O_O_bonds": 0}, "structure_from_the_learned_potentials": {"cell_angstrom": [10.5, 10.5, 30.0], "elements": "O O O O O Si Si Si Si O Si Si O O O O O O O O Si Si O O Si Si O O O O Si O O Si Si O O Si O O Si Si Si Si O Si O O O O O O Si Si O O O Si O O O O O Si O O O O O Si O O Hf O Hf Hf Hf Hf O O O O O O O O O O O Hf O O O O O O O O O O O O O O Hf Hf Hf O O O O O Hf Hf Hf O O O O O Hf Hf Hf Hf Hf Hf O Hf O Hf Hf O O O O O Hf Hf O O Hf O O O O Ra O O Y O O Ra Ra Ra O O Ra O Y Ra O", "tags": "01101001111001001110010101100011110000111111101110000111000000000011100122111121112121122122212112121221121221212121121212212222112211112122211211111111111111111", "positions_angstrom": [[1.5, 6.109, 8.746], [2.663, 2.627, 12.378], [3.186, 1.0, 14.336], [9.453, 1.032, 5.419], [2.046, 8.382, 15.87], [4.208, 8.184, 6.424], [9.647, 2.476, 6.214], [10.493, 6.068, 13.31], [0.186, 8.535, 11.505], [3.791, 9.424, 10.764], [7.211, 4.201, 9.694], [3.072, 6.487, 8.612], [7.533, 4.379, 8.115], [9.982, 4.77, 12.484], [8.498, 3.562, 5.8], [2.8, 2.696, 7.738], [2.291, 1.671, 10.028], [0.969, 3.839, 10.597], [3.732, 3.662, 14.46], [9.347, 2.106, 7.777], [7.524, 4.675, 6.529], [9.985, 4.419, 10.867], [7.769, 8.031, 7.858], [3.621, 4.048, 10.422], [6.704, 9.218, 7.888], [0.117, 6.843, 9.075], [10.036, 7.341, 12.409], [3.265, 4.152, 5.654], [8.193, 6.123, 6.144], [9.105, 8.671, 5.618], [2.377, 3.077, 10.843], [5.323, 1.994, 13.096], [9.008, 0.644, 9.956], [9.171, 0.778, 11.576], [9.963, 10.041, 5.93], [0.976, 9.902, 5.411], [5.645, 8.907, 6.702], [2.952, 1.328, 8.603], [9.85, 9.816, 11.992], [5.812, 0.46, 11.032], [5.147, 4.442, 10.925], [3.224, 8.03, 11.347], [3.76, 2.313, 13.571], [6.142, 0.667, 12.562], [9.814, 5.787, 9.987], [2.338, 2.895, 6.181], [10.057, 1.954, 12.111], [3.405, 6.882, 10.201], [6.069, 3.175, 10.322], [3.351, 7.867, 7.777], [0.69, 3.065, 6.049], [9.98, 10.101, 7.552], [4.397, 5.188, 6.292], [4.956, 10.177, 9.952], [5.888, 9.068, 9.271], [1.58, 6.021, 13.744], [5.934, 4.643, 6.089], [2.359, 10.478, 6.026], [3.961, 5.355, 7.86], [3.424, 9.337, 5.604], [2.252, 0.192, 7.658], [2.692, 1.472, 5.431], [4.458, 0.77, 8.866], [8.807, 7.499, 6.751], [10.143, 7.243, 7.614], [4.354, 6.725, 5.677], [0.1, 8.222, 9.932], [8.582, 3.724, 10.46], [7.782, 0.789, 12.538], [9.003, 0.622, 8.334], [7.481, 0.161, 7.904], [1.746, 8.535, 11.853], [4.147, 4.997, 24.16], [5.297, 3.246, 24.585], [9.526, 9.024, 17.233], [6.017, 3.174, 18.956], [0.422, 6.464, 19.194], [2.755, 8.428, 20.49], [0.047, 3.256, 24.589], [1.713, 10.282, 20.978], [6.861, 6.69, 20.905], [5.488, 3.138, 17.088], [2.855, 3.254, 24.536], [3.103, 5.789, 15.895], [5.617, 4.997, 22.771], [9.765, 6.245, 14.745], [1.62, 8.28, 18.768], [5.616, 8.499, 22.769], [0.043, 10.255, 24.584], [1.247, 6.439, 15.821], [8.101, 10.253, 24.534], [8.143, 8.503, 22.577], [5.618, 1.5, 22.766], [7.212, 3.37, 20.76], [2.852, 10.25, 24.532], [5.235, 6.941, 14.878], [8.803, 2.842, 16.074], [2.896, 1.506, 22.577], [1.99, 3.207, 20.824], [2.894, 8.504, 22.572], [4.064, 9.978, 16.658], [5.294, 10.249, 24.582], [5.292, 6.747, 24.584], [9.784, 4.7, 19.167], [5.764, 10.43, 19.328], [1.482, 10.255, 23.059], [2.812, 1.413, 20.376], [8.145, 5.001, 22.579], [0.043, 6.752, 24.585], [8.085, 9.172, 15.986], [8.1, 6.756, 24.535], [6.567, 8.648, 18.858], [6.735, 3.25, 23.059], [7.885, 8.399, 20.402], [1.485, 3.256, 23.061], [2.019, 5.364, 18.759], [3.818, 9.745, 19.398], [8.147, 1.505, 22.578], [6.892, 10.189, 20.936], [8.104, 3.253, 24.536], [3.057, 5.145, 20.454], [4.144, 8.498, 24.157], [9.395, 8.502, 24.162], [8.115, 5.166, 20.369], [6.731, 6.749, 23.06], [9.398, 5.002, 24.163], [2.85, 6.754, 24.528], [4.15, 1.499, 24.16], [4.022, 6.934, 20.257], [3.931, 5.778, 13.971], [6.733, 10.251, 23.059], [0.366, 8.504, 22.772], [6.988, 1.292, 18.531], [1.529, 6.724, 20.951], [2.084, 1.149, 18.528], [4.456, 4.322, 19.393], [9.398, 1.504, 24.164], [2.278, 9.824, 17.56], [0.368, 1.508, 22.773], [2.896, 4.999, 22.575], [1.48, 6.753, 23.056], [0.658, 4.577, 16.341], [7.23, 4.886, 18.536], [0.366, 5.003, 22.77], [4.737, 1.684, 19.889], [9.375, 1.498, 20.029], [9.149, 9.432, 19.138], [5.728, 9.979, 13.591], [9.089, 4.678, 16.96], [5.001, 4.935, 12.449], [3.836, 7.577, 12.78], [2.902, 3.318, 17.06], [7.398, 7.844, 13.761], [5.117, 6.788, 17.661], [6.288, 5.491, 10.239], [0.412, 10.335, 16.834], [6.795, 1.323, 15.841], [9.319, 6.941, 20.335], [3.735, 9.338, 14.608], [0.3, 2.295, 14.458], [10.185, 7.039, 17.315]]}, "structure_after_r2SCAN": {"cell_angstrom": [10.5, 10.5, 30.0], "elements": "O O O O O Si Si Si Si O Si Si O O O O O O O O Si Si O O Si Si O O O O Si O O Si Si O O Si O O Si Si Si Si O Si O O O O O O Si Si O O O Si O O O O O Si O O O O O Si O O Hf O Hf Hf Hf Hf O O O O O O O O O O O Hf O O O O O O O O O O O O O O Hf Hf Hf O O O O O Hf Hf Hf O O O O O Hf Hf Hf Hf Hf Hf O Hf O Hf Hf O O O O O Hf Hf O O Hf O O O O Ra O O Y O O Ra Ra Ra O O Ra O Y Ra O", "tags": "01101001111001001110010101100011110000111111101110000111000000000011100122111121112121122122212112121221121221212121121212212222112211112122211211111111111111111", "positions_angstrom": [[1.5, 6.109, 8.746], [2.807, 2.799, 12.325], [3.325, 1.196, 14.244], [9.453, 1.032, 5.419], [1.825, 8.714, 15.695], [4.208, 8.184, 6.424], [9.647, 2.476, 6.214], [10.458, 6.077, 13.293], [0.292, 8.521, 11.52], [3.865, 9.435, 10.831], [7.201, 4.19, 9.667], [3.072, 6.487, 8.612], [7.533, 4.379, 8.115], [9.936, 4.789, 12.467], [8.498, 3.562, 5.8], [2.8, 2.696, 7.738], [2.283, 1.667, 10.03], [0.948, 3.854, 10.568], [4.047, 3.794, 14.419], [9.347, 2.106, 7.777], [7.524, 4.675, 6.529], [9.962, 4.422, 10.873], [7.769, 8.031, 7.858], [3.565, 4.054, 10.193], [6.704, 9.218, 7.888], [0.123, 6.845, 9.082], [10.025, 7.367, 12.373], [3.265, 4.152, 5.654], [8.193, 6.123, 6.144], [9.105, 8.671, 5.618], [2.369, 3.114, 10.792], [5.485, 2.091, 12.978], [9.057, 0.631, 9.948], [9.287, 0.791, 11.565], [9.963, 10.041, 5.93], [0.976, 9.902, 5.411], [5.645, 8.907, 6.702], [2.952, 1.328, 8.603], [9.997, 9.84, 11.97], [5.916, 0.501, 10.945], [5.087, 4.413, 10.705], [3.344, 7.997, 11.388], [3.958, 2.488, 13.478], [6.233, 0.716, 12.482], [9.794, 5.79, 9.966], [2.338, 2.895, 6.181], [10.156, 1.982, 12.081], [3.442, 6.89, 10.196], [6.034, 3.144, 10.168], [3.351, 7.867, 7.777], [0.69, 3.065, 6.049], [9.98, 10.101, 7.552], [4.397, 5.188, 6.292], [4.988, 10.191, 9.956], [5.879, 9.054, 9.259], [1.548, 6.107, 13.569], [5.934, 4.643, 6.089], [2.359, 10.478, 6.026], [3.961, 5.355, 7.86], [3.424, 9.337, 5.604], [2.252, 0.192, 7.658], [2.692, 1.472, 5.431], [4.458, 0.77, 8.866], [8.807, 7.499, 6.751], [10.143, 7.243, 7.614], [4.354, 6.725, 5.677], [0.212, 8.218, 9.939], [8.549, 3.735, 10.465], [7.879, 0.748, 12.496], [9.003, 0.622, 8.334], [7.481, 0.161, 7.904], [1.857, 8.484, 11.918], [4.952, 5.156, 24.022], [6.102, 3.405, 24.447], [10.494, 9.26, 16.93], [6.686, 3.258, 18.834], [1.067, 6.619, 19.019], [3.482, 8.565, 20.321], [0.851, 3.415, 24.451], [2.556, 10.469, 20.821], [7.624, 6.853, 20.781], [6.021, 3.273, 17.024], [3.659, 3.413, 24.398], [3.535, 6.342, 15.613], [6.422, 5.157, 22.633], [9.77, 6.278, 14.741], [2.279, 8.47, 18.627], [6.421, 8.658, 22.631], [0.848, 10.414, 24.446], [1.581, 6.592, 15.559], [8.906, 10.412, 24.396], [8.948, 8.662, 22.439], [6.422, 1.66, 22.628], [7.941, 3.5, 20.644], [3.657, 10.41, 24.394], [6.171, 6.412, 14.69], [9.233, 3.037, 16.037], [3.701, 1.665, 22.439], [2.668, 3.383, 20.741], [3.699, 8.664, 22.434], [4.418, 9.793, 16.284], [6.099, 10.409, 24.444], [6.096, 6.907, 24.446], [10.427, 4.848, 19.003], [6.534, 10.516, 19.219], [2.287, 10.415, 22.921], [3.617, 1.657, 20.307], [8.95, 5.161, 22.441], [0.847, 6.911, 24.447], [9.049, 9.657, 15.752], [8.905, 6.915, 24.397], [7.308, 8.733, 18.706], [7.54, 3.409, 22.921], [8.687, 8.536, 20.195], [2.29, 3.415, 22.923], [2.696, 5.537, 18.633], [4.59, 9.773, 19.118], [8.951, 1.664, 22.44], [7.722, 10.311, 20.785], [8.909, 3.412, 24.398], [3.731, 5.305, 20.32], [4.949, 8.658, 24.019], [10.2, 8.662, 24.024], [8.811, 5.291, 20.229], [7.536, 6.908, 22.922], [10.203, 5.161, 24.025], [3.655, 6.914, 24.39], [4.955, 1.658, 24.022], [4.736, 7.054, 20.092], [4.555, 5.81, 13.917], [7.538, 10.41, 22.921], [1.171, 8.664, 22.634], [7.625, 1.392, 18.332], [2.257, 6.907, 20.81], [3.059, 1.396, 18.431], [5.078, 4.305, 19.378], [10.203, 1.664, 24.026], [2.947, 10.087, 17.548], [1.173, 1.667, 22.635], [3.7, 5.159, 22.437], [2.285, 6.913, 22.918], [1.136, 4.753, 16.149], [7.816, 5.036, 18.438], [1.171, 5.163, 22.632], [5.554, 1.724, 19.924], [10.112, 1.595, 19.793], [9.948, 9.468, 18.892], [5.749, 10.053, 13.487], [9.535, 4.905, 16.785], [4.981, 4.832, 12.222], [4.064, 7.59, 12.795], [3.388, 3.582, 16.989], [7.849, 8.277, 13.856], [5.746, 6.828, 17.571], [6.223, 5.478, 10.064], [1.149, 10.87, 16.978], [7.267, 1.518, 15.636], [10.076, 7.037, 20.278], [3.702, 9.53, 14.339], [0.636, 2.283, 14.475], [10.748, 7.139, 17.208]]}, "run_times": ["melt and quench of 2 cells with the learned potential PET-MAD, 64 runs (161 atoms): 4,298 to 8,013 s each on 4 vCPUs (AMD EPYC).", "r²SCAN relaxation, 128 runs (161 atoms): 317 to 2,439 s each on 16 vCPUs (AMD EPYC, Intel Xeon).", "HSE06 single point, 4 runs (161 atoms): 705 to 939 s each on 16 vCPUs (AMD EPYC, Intel Xeon)."]}